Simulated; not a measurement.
{"formula": "LiSr3SbO6", "space_group": "R-3c", "property": "Seebeck coefficient against doping and temperature", "of": {"carriers": "holes"}, "method": {"name": "Boltzmann equation at a constant relaxation time, on HSE06's bands with spin–orbit coupling, as our own script fitted them to its levels and r²SCAN's", "program": "The DFT code and BoltzTraP2 26.3.1", "known_error": "In our only tests with gaps over 1 eV in r²SCAN, on three oxides and TiCoSb, whose gaps reach 2.2 eV, it fell short of all 14 measured coefficients, typically by a third."}, "notes": ["BoltzTraP2 interpolated the bands from 118 k-points that symmetry leaves distinct, and misses further points near the edges by about 2 meV.", "Each mass is that of one parabolic band with as many holes and the same conductivity or Seebeck coefficient.", "The values without an axis are for grains of all orientations side by side.", "While one sign of carrier conducts, the coefficient depends on how the relaxation time changes with energy, and not on its length. The second set of values has scattering in proportion to the density of states, which in doped crystals missed measurements by more, nearly always falling short, and sometimes had the wrong sign.", "Doping only moves the Fermi level in the static crystal's bands, which is crude at 10²¹ per cm³. Phonon drag and polarons are left out, and whether the crystal can be so doped or so heated isn't calculated.", "The remaining notes are on the crystal's structure and ground state.", "The gap in r²SCAN is typically 20 to 30% too narrow, by our tests."], "caution": "Some of these results are doubtful; see the notes after them.", "values": {"net_doping_per_cm3": [1e+18, 1e+19, 1e+20, 1e+21], "seebeck_coefficient_microvolt_per_K": {"300 K": [692, 494, 298, 120], "600 K": [777, 579, 381, 190], "900 K": [822, 624, 426, 231]}, "seebeck_coefficient_with_scattering_by_density_of_states_microvolt_per_K": {"300 K": [637, 439, 244, 71], "600 K": [721, 522, 325, 134], "900 K": [771, 573, 375, 180]}, "seebeck_coefficient_by_axis_microvolt_per_K": {"a": {"300 K": [690, 492, 296, 122], "600 K": [784, 586, 388, 200], "900 K": [831, 633, 435, 240]}, "c": {"300 K": [694, 496, 300, 118], "600 K": [770, 572, 374, 180], "900 K": [814, 615, 417, 221]}}, "conductivity_over_relaxation_time_1e18_per_ohm_m_s": {"300 K": [0.012, 0.12, 1.1, 9.8], "600 K": [0.0081, 0.081, 0.8, 7.2], "900 K": [0.0059, 0.059, 0.58, 5.4]}, "conductivity_over_relaxation_time_by_axis_1e18_per_ohm_m_s": {"a": {"300 K": [0.0081, 0.081, 0.8, 6.7], "600 K": [0.0058, 0.058, 0.58, 5.2], "900 K": [0.0044, 0.044, 0.44, 4.1]}, "c": {"300 K": [0.018, 0.18, 1.8, 16], "600 K": [0.013, 0.13, 1.3, 11], "900 K": [0.0089, 0.088, 0.88, 8.0]}}, "fermi_level_below_the_valence_band_top_eV": {"300 K": [-0.15, -0.09, -0.03, 0.06], "600 K": [-0.36, -0.24, -0.12, 0.01], "900 K": [-0.59, -0.41, -0.23, -0.05]}, "conductivity_mass_in_electron_masses": {"300 K": [2.4, 2.4, 2.5, 2.9], "600 K": [3.5, 3.5, 3.5, 3.9], "900 K": [4.8, 4.8, 4.8, 5.2]}, "seebeck_mass_in_electron_masses": {"300 K": [4.7, 4.7, 4.7, 4.5], "600 K": [4.5, 4.5, 4.5, 4.4], "900 K": [4.3, 4.3, 4.3, 4.2]}, "highest_power_factor_over_relaxation_time_1e10_W_per_m_K2_s": {"300 K": 15, "600 K": 26, "900 K": 29}, "doping_at_that_power_factor_per_cm3": {"300 K": 5e+20, "600 K": 1e+21, "900 K": 1e+21}, "seebeck_coefficient_at_that_power_factor_microvolt_per_K": {"300 K": 163, "600 K": 190, "900 K": 231}, "gap_of_these_bands_eV": 5.06}, "structure": {"cell": {"a": 9.785, "c": 11.204}, "sites": [["Li", "6a", 0, 0, 0.25], ["Sr", "18e", 0.3517, 0, 0.25], ["Sb", "6b", 0, 0, 0], ["O", "36f", 0.0236, 0.1757, 0.3953]], "relaxed_in": "r²SCAN", "starting_structure": "a calculated one from the Materials Project"}, "ground_state": {"method": "r²SCAN", "program": "dft", "energy_above_hull_meV_per_atom": 0, "magnetic_order": "none"}, "notes_on_the_results": {"notes": ["The bands are r²SCAN's, corrected by a fit to HSE06's own levels at 36 k-points. Near the edges the fit misses a point that is left out of it by about 3 meV, on average.", "The bands have a gap of 5.06 eV, against a gap of 4.06 eV in r²SCAN with spin–orbit coupling.", "Within 0.3 eV of their top, the valence bands have maxima at the zone-boundary point k = (0.5, 0.5, 0) (3 valleys), at the zone-boundary point k = (0, 1, 0.5) (one valley, 0.13 eV lower) and at a point near k = (0.02, 0, 1.12) (2 valleys, 0.14 eV lower). Here k is in the reciprocal axes of the conventional cell. Valleys with a barrier of under 15 meV between them count as one.", "The highest power factor is sought among the dopings of 10¹⁷ to 10²¹ per cm³ that give the coefficient the carriers' own sign, and leave the Fermi level within 0.5 eV of the gap. At 600 and 900 K it is still rising at one of those limits."]}, "run_times": {"this_property": ["r²SCAN+SOC single point with band energies, 5 runs (22 atoms, 32 k-points): from 13 s (bands at 6 k-points) to 58 s (bands at 57 k-points) on 16 vCPUs (Intel Xeon), summing to 2.9 min.", "Gaussian-process model of a hybrid's correction to the bands, 3 runs: 1 s each on 4 vCPUs (AMD EPYC), summing to 3 s.", "HSE06+SOC single point with band energies, 5 runs (22 atoms, 3×3×3 k-mesh, bands at 6 k-points, light settings): 2.3 to 4.2 min each on 32 vCPUs (Intel Xeon), summing to 16 min.", "BoltzTraP2, band interpolation and Boltzmann transport (22 atoms, 18 bands, 118 irreducible k-points): 3 s on 4 vCPUs (AMD EPYC).", "BoltzTraP2, band interpolation and search for valleys (22 atoms, 18 bands, 118 irreducible k-points): 2 s on 4 vCPUs (AMD EPYC).", "Together these used 9.3 vCPU-hours."]}}